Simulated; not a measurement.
{"formula": "Tb2O3", "space_group": "C2/m", "property": "orbital make-up of the electronic states", "method": {"name": "r²SCAN, with Löwdin's projections of the states", "program": "our DFT code", "known_error": "In our tests on 61 crystals, our DFT code and VASP agreed within 0.05 eV on a centre and 1 point on a share nine times in ten, but another choice of orbitals often changes a share by 10 to 60% of itself, and typically moves a centre by 0.1 eV, or by 0.3 for an early metal's d and 0.7 for a metal's p."}, "notes": ["Our DFT code projects the states on free atoms' orbitals, made orthogonal by Löwdin's method, and our own script averages over energy, so counts and shares are approximate.", "A shell's centre is the mean energy of the middle 80% of its filled states, over all its element's atoms, and its marks are the means around their 10% and 90% points. Its count includes its share of the bonds, so a formally empty shell has one too.", "What a shell has below the lowest energy that is counted, as in the 2s bands of N, O and F, is left out, so its count can be short.", "Energies are from the valence-band top, and states are counted down to −12 eV. A shell may have gaps between its marks, so its centre is a mean and needn't be a level. Weight in a distant band can pull a mark far out, and the centre too.", "The shares of the highest filled and the lowest empty state are means over any states that are degenerate with them. Those within 0.3 eV can differ, since a flatter band nearby can outweigh that state.", "The rest of the states lies in shells that aren't named, such as most elements' outer s, or in no orbital, as between the atoms. Most metals' empty p shells aren't projected on, so their neighbours' counts and shares take in part of that weight.", "The d shell of Tb is wide enough to take in part of the neighbours' states, so its weight in the filled states can be too high.", "The remaining notes are on the crystal's structure and ground state.", "A real form can lie above another if it is made at high pressure or temperature. DFT can also misrank two forms, as r²SCAN puts rutile above anatase, and hcp Co above bcc.", "Tb is calculated as trivalent, with its 4f electrons held in the core, so their moment and levels are left out. Its PAW file is pslibrary's, regenerated with an added f projector that was set by agreement with VASP.", "Tb's filled 4f level can really lie above the anions' bands, and narrow the gap greatly.", "The gap in r²SCAN is usually too narrow, unless a real 4f level lies inside it."], "caution": "The crystal's structure or ground state is in some doubt; see the notes after the results.", "structure": {"cell": {"a": 13.984, "b": 3.515, "c": 8.656, "beta": 100.03}, "sites": [["Tb", "4i", 0.135, 0, 0.4872], ["Tb", "4i", 0.1906, 0, 0.1374], ["Tb", "4i", 0.4668, 0, 0.1872], ["O", "2a", 0, 0, 0], ["O", "4i", 0.0282, 0, 0.6562], ["O", "4i", 0.2946, 0, 0.3759], ["O", "4i", 0.3251, 0, 0.0294], ["O", "4i", 0.3718, 0, 0.7171]], "relaxed_in": "r²SCAN", "starting_structure": "a measured one from the Crystallography Open Database"}, "values": {"filled_shells": {"Tb 5d": {"electrons_per_atom": 1.2, "centre_eV": -2.12, "lower_mark_eV": -3.1, "upper_mark_eV": -0.9}, "O 2p": {"electrons_per_atom": 4.9, "centre_eV": -1.5, "lower_mark_eV": -2.8, "upper_mark_eV": -0.3}}, "shares_within_0.3_eV_of_the_valence_band_top_percent": {"O 2p": 94, "Tb 5d": 3, "the rest": 3}, "shares_within_0.3_eV_of_the_conduction_band_bottom_percent": {"Tb 5d": 80, "O 2p": 14, "the rest": 7}, "shares_of_the_highest_filled_state_percent": {"O 2p": 96, "Tb 5d": 2, "the rest": 2}, "shares_of_the_lowest_empty_state_percent": {"Tb 5d": 76, "O 2p": 14, "the rest": 9}}, "ground_state": {"method": "r²SCAN", "program": "our DFT code", "energy_above_hull_meV_per_atom": 23, "magnetic_order_without_4f_moments": "none"}, "notes_on_the_results": {"notes": ["The remaining notes are on the crystal's structure and ground state.", "The crystal lies 23 meV per atom above another structure of this formula, a measured one (COD 1537837) in space group Ia-3."]}, "run_times": {"this_property": ["Our DFT code, r²SCAN single point with density of states (15 atoms, 192 k-points, 1,792-point k-mesh for the density of states): 48 s on 16 vCPUs (AMD EPYC)."]}}